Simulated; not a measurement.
{"formula": "Mg14MnFeO16", "space_group": "P4/mmm", "property": "electric field gradients and quadrupole couplings", "method": {"name": "r²SCAN+U (U = 1.7 eV on Mn and 2.5 eV on Fe)", "program": "dft", "known_error": "In our tests on 74 crystals, none a known magnet or with a U, 83 quadrupole couplings lay typically 10% from the measured ones, but small ones can be far off, and in four salts with nearly degenerate d orbitals Fe's Mössbauer splittings were mostly 1.6 to 3 times too large."}, "notes": ["The gradients are for atoms at rest. Vzz is the tensor's principal value of largest size. A coupling is the size of eQVzz/h, for the isotope's tabulated quadrupole moment Q (Stone, IAEA, INDC(NDS)-0833, 2021). A site's number counts its element's sites in the structure's order.", "The gradients are those of the magnetic state, whose order, uneven filling of the orbitals or slight distortion can give a site a gradient or an asymmetry that the structure's symmetry forbids. Where it makes a site's atoms differ, the largest is given. An NQR line leaves out the hyperfine field of that order, which would split it.", "The remaining notes are on the crystal's structure and ground state.", "In our tests on oxides, the gap in r²SCAN with a U missed measured ones by 0.5 eV on average, and was about as often too wide as too narrow.", "r²SCAN+U can choose the wrong magnetic order, or give one to a crystal that really has none."], "caution": "Some of these results are doubtful; see the notes after them.", "structure": {"cell": {"a": 8.483, "c": 4.219}, "sites": [["Mg", "2e", 0, 0.5, 0.5], ["Mg", "4k", 0.2512, 0.2512, 0.5], ["Mg", "4l", 0.2519, 0, 0], ["Mg", "4n", 0.2475, 0.5, 0], ["Mn", "1b", 0, 0, 0.5], ["Fe", "1d", 0.5, 0.5, 0.5], ["O", "1a", 0, 0, 0], ["O", "1c", 0.5, 0.5, 0], ["O", "2f", 0, 0.5, 0], ["O", "4j", 0.2503, 0.2503, 0], ["O", "4m", 0.2568, 0, 0.5], ["O", "4o", 0.2448, 0.5, 0.5]], "relaxed_in": "r²SCAN+U (U = 1.7 eV on Mn and 2.5 eV on Fe)", "starting_structure": "a calculated one from the Materials Project"}, "values": {"sites": {"Mg1": {"Vzz_1e21_V_per_m2": 0.44, "asymmetry": 0.91, "isotope": "25Mg", "quadrupole_coupling_size_MHz": 2.12, "highest_NQR_line_MHz": 0.568}, "Mg2": {"Vzz_1e21_V_per_m2": 0.26, "asymmetry": 0.02, "isotope": "25Mg", "quadrupole_coupling_size_MHz": 1.26, "highest_NQR_line_MHz": 0.376}, "Mg3": {"Vzz_1e21_V_per_m2": -0.17, "asymmetry": 0.03, "isotope": "25Mg", "quadrupole_coupling_size_MHz": 0.816, "highest_NQR_line_MHz": 0.245}, "Mg4": {"Vzz_1e21_V_per_m2": 0.163, "asymmetry": 0.83, "isotope": "25Mg", "quadrupole_coupling_size_MHz": 0.782, "highest_NQR_line_MHz": 0.213}, "Mn": {"Vzz_1e21_V_per_m2": -2.05, "asymmetry": 0.0, "Vzz_axis": "along c (towards a neighbouring O)", "isotope": "55Mn", "quadrupole_coupling_size_MHz": 16.4, "highest_NQR_line_MHz": 4.91}, "Fe": {"Vzz_1e21_V_per_m2": 19.2, "asymmetry": 0.0}, "O1": {"Vzz_1e21_V_per_m2": 0.86, "asymmetry": 0.0, "isotope": "17O", "quadrupole_coupling_size_MHz": 0.531, "highest_NQR_line_MHz": 0.159}, "O2": {"Vzz_1e21_V_per_m2": 2.49, "asymmetry": 0.0, "isotope": "17O", "quadrupole_coupling_size_MHz": 1.54, "highest_NQR_line_MHz": 0.463}, "O3": {"Vzz_1e21_V_per_m2": -0.4, "asymmetry": 0.24, "isotope": "17O", "quadrupole_coupling_size_MHz": 0.25, "highest_NQR_line_MHz": 0.074}, "O4": {"Vzz_1e21_V_per_m2": 0.173, "asymmetry": 0.6, "isotope": "17O", "quadrupole_coupling_size_MHz": 0.107, "highest_NQR_line_MHz": 0.03}, "O5": {"Vzz_1e21_V_per_m2": 0.192, "asymmetry": 0.48, "isotope": "17O", "quadrupole_coupling_size_MHz": 0.119, "highest_NQR_line_MHz": 0.034}, "O6": {"Vzz_1e21_V_per_m2": -1.0, "asymmetry": 0.94, "isotope": "17O", "quadrupole_coupling_size_MHz": 0.621, "highest_NQR_line_MHz": 0.166}}}, "ground_state": {"method": "r²SCAN+U", "program": "dft", "energy_above_hull_meV_per_atom": 13, "magnetic_order": "antiferromagnetic"}, "notes_on_the_results": {"notes": ["By Löwdin's projections, Mn's d orbitals hold 5.32 electrons, and dxy + dx²−y² − (dxz + dyz)/2 − dz² is −0.02, with z along the axis of Vzz. These counts move charge from anions to cations, so they compare only between sites with like neighbours, and to about 0.03 electron. A positive imbalance makes Vzz more positive, but uneven p orbitals, which aren't counted, often outweigh it.", "Where the asymmetry is near 1, Vzz's sign and axis say little.", "The remaining notes are on the crystal's structure and ground state.", "The lowest calculated mixture of competing phases rests on the fitted energy of Fe, with which that metal's compounds are usually off by 0.1 eV for each of its atoms, and seldom by over 0.3. Alloys and other metal-rich compounds of Fe are left out in r²SCAN+U, and one of them might lower the mixture.", "The electrons with a U may settle in several states, and this is the lowest that a search found in this cell."]}, "run_times": {"this_property": ["r²SCAN+U single point with electric field gradients (64 atoms, 5×5×5 k-mesh, spin-polarised): 37 s on 16 vCPUs (AMD EPYC).", "r²SCAN+U single point (64 atoms, 5×5×5 k-mesh, spin-polarised): 61 s on 16 vCPUs (AMD EPYC).", "Together these used 26 vCPU-minutes."]}}